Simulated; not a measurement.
{"formula": "Ba2RhNbO6", "space_group": "P6_3/mmc", "property": "relaxed structure and formation energy", "method": {"name": "r²SCAN", "program": "dft", "known_error": "On oxides and halides in our tests, it missed measured formation enthalpies by 0.07 eV per atom and volumes by 1% on average. Its competing phases and elements may have used any of our builds. Put on one zero, their energies agreed within 0.13 meV per atom in nine of ten, but about one magnetic run in fifty ended in another state."}, "notes": ["A learned potential took the relaxation's first steps, and DFT finished it. No distortion of lower symmetry was looked for, except any that an order of spins or orbitals brings, so the crystal may be unstable against one.", "The hull is built from a list of measured and predicted phases of these elements, in the same method. Most of those were relaxed by a learned potential and then loosely by DFT, which in a few left the potential's cell as it was.", "In our tests the cohesive energies of 22 transition metals missed by 0.4 eV per atom on average, and a compound carries its elements' errors in proportion.", "A label such as Ba1 counts that element's sites, in the structure's order.", "The formation energy is relative to bcc Ba, fcc Rh, bcc Nb and O₂ molecules.", "In our tests on compounds of Rh, Ir, Pd, Pt or Au with oxygen or a halogen, the gap in r²SCAN was typically 30 to 50% narrower than HSE06's, which may itself be too wide."], "structure": {"cell": {"a": 5.76, "c": 19.134}, "sites": [["Ba", "2a", 0, 0, 0], ["Ba", "2c", "1/3", "2/3", 0.25], ["Ba", "4f", "1/3", "2/3", 0.639], ["Rh", "4e", 0, 0, 0.1795], ["Nb", "4f", "1/3", "2/3", 0.0631], ["O", "6g", 0.5, 0, 0], ["O", "6h", 0.8485, 0.697, 0.25], ["O", "12k", 0.1713, 0.3426, 0.1191]], "relaxed_in": "r²SCAN", "before_relaxation": {"source": "a guess, made by putting other elements into another crystal's structure, and relaxing or resizing it with learned potentials", "space_group": "P6_3/mmc", "cell": {"a": 5.771, "c": 19.086}, "sites": [["Ba", "2a", 0, 0, 0], ["Ba", "2c", "1/3", "2/3", 0.25], ["Ba", "4f", "1/3", "2/3", 0.6384], ["Rh", "4e", 0, 0, 0.1798], ["Nb", "4f", "1/3", "2/3", 0.0632], ["O", "6g", 0.5, 0, 0], ["O", "6h", 0.8489, 0.6978, 0.25], ["O", "12k", 0.1716, 0.3432, 0.1192]]}}, "values": {"formation_energy_eV_per_atom": -2.687, "energy_above_hull_meV_per_atom": 0, "cohesive_energy_eV_per_atom": 5.99, "band_gap_eV": 1.97, "gap_is_direct": false, "least_direct_gap_eV": 2.07, "density_g_per_cm3": 6.84, "volume_Å3_per_atom": 13.74, "magnetic_order": "none", "dimensions_of_bonding": 3, "is_polar": false, "nearest_neighbours_Å": {"Nb–O": 1.94, "Rh–O": 2.03, "Ba–O": 2.79}, "neighbours": {"Ba1": "12 O (6 at 2.85 and 6 at 2.88 Å) [BaO₁₂ cuboctahedron]", "Ba2 and Ba3": "12 O at 2.79 to 3.14 Å", "Rh": "6 O (3 at 2.03 and 3 at 2.06 Å) [RhO₆ octahedron, angles 81 to 94°]", "Nb": "6 O (3 at 1.94 and 3 at 2.05 Å) [NbO₆ octahedron]", "O1": "2 Nb at 2.05 Å (180° apart) and 4 Ba (2 at 2.88 and 2 at 3.14 Å)", "O2": "2 Rh at 2.03 Å (83° apart) and 4 Ba (2 at 2.79 and 2 at 2.88 Å)", "O3": "1 Nb at 1.94 Å, 1 Rh at 2.06 Å (Nb–O–Rh 179°) and 4 Ba (1 at 2.85, 2 at 2.91 and 1 at 2.98 Å)"}, "shortest_distances_of_other_pairs_Å": {"Rh–Rh": 2.7, "Ba–Rh": 3.41, "Ba–Nb": 3.54, "Ba–Ba": 3.95}, "lowest_mixture_of_other_formulas": [{"formula": "Ba4Rh3NbO12", "space_group": "R-3m", "share_of_atoms": 0.545, "formation_energy_eV_per_atom": -2.293, "structure_is_by_analogy": true}, {"formula": "Ba5Nb4O15", "space_group": "P-3m1", "share_of_atoms": 0.436, "formation_energy_eV_per_atom": -3.21, "structure_is_from": "the Materials Project"}, {"formula": "Rh", "share_of_atoms": 0.018}], "energy_above_that_mixture_meV_per_atom": -35}, "notes_on_the_results": {"notes": ["Through its 12 O, Ba1 shares faces with 6 Ba, 2 Rh and 6 Nb, and corners with 12 Ba. Through its 12 O, Ba2 shares faces with 6 Ba, 6 Rh and 2 Nb, and corners with 12 Ba. Through its 12 O, Ba3 shares faces with 7 Ba, 3 Rh and 4 Nb, and corners with 9 Ba and 3 Rh. Through its 6 O, Rh shares faces with 7 Ba and 1 Rh, and corners with 3 Ba and 3 Nb. Through its 6 O, Nb shares faces with 8 Ba, and corners with 3 Rh and 3 Nb (Nb–O–Nb 180°).", "Another structure of this formula, one from the Materials Project in space group Fm-3m, lies 12 meV per atom above the crystal.", "The relaxed crystal is itself among the listed phases, one built by analogy with a form of Ba₂CrNbO₆.", "No moments survive from a start with parallel spins.", "The band gap is indirect, from a point near k = (0.48, 0, 0) to Γ. The least direct gap lies at a point near k = (0.45, 0, 0). Here k is in the reciprocal axes of the conventional cell."]}, "run_times": {"relaxation_and_ground_state": ["The learned potential PET-MAD, first guess at the structure, which DFT may not use (40 atoms): 18 s on 4 vCPUs (AMD EPYC).", "r²SCAN single point, 2 runs (40 atoms): 13 s (98 k-points) and 17 s (32 k-points, spin-polarised) on 16 vCPUs (AMD EPYC).", "r²SCAN relaxation (40 atoms, 32 k-points, 5 steps): 13 s on 16 vCPUs (AMD EPYC).", "r²SCAN single point with band energies, 2 runs (40 atoms, 32 k-points): 15 s (bands at 19 k-points) and 26 s (bands at 41 k-points) on 16 vCPUs (AMD EPYC).", "Together these used 24 vCPU-minutes."]}}